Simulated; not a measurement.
{"formula": "Ti5Mn4Sn", "space_group": "P4/mmm", "property": "electric field gradients and quadrupole couplings", "method": {"name": "r²SCAN", "program": "dft", "known_error": "In our tests on 74 crystals, none a known magnet or with a U, 83 quadrupole couplings lay typically 10% from the measured ones, but small ones can be far off, and in four salts with nearly degenerate d orbitals Fe's Mössbauer splittings were mostly 1.6 to 3 times too large."}, "notes": ["The gradients are for atoms at rest. Vzz is the tensor's principal value of largest size. A coupling is the size of eQVzz/h, for the isotope's tabulated quadrupole moment Q (Stone, IAEA, INDC(NDS)-0833, 2021). A site's number counts its element's sites in the structure's order.", "Spin–orbit coupling is left out, which can move the gradients at and beside Sn. In our tests it moved some heavy elements' by next to nothing, and Bi's in Bi₂Se₃ by over half.", "The gradients are those of the magnetic state, whose order, uneven filling of the orbitals or slight distortion can give a site a gradient or an asymmetry that the structure's symmetry forbids. Where it makes a site's atoms differ, the largest is given. An NQR line leaves out the hyperfine field of that order, which would split it.", "The remaining notes are on the crystal's structure and ground state.", "r²SCAN can give a metal moments that are too large, or that the real one lacks, and can choose the wrong order.", "r²SCAN's large moments on Mn made several metals' volumes over 5% too large in our tests."], "caution": "Some of these results are doubtful; see the notes after them.", "values": {"sites": {"Ti1": {"Vzz_1e21_V_per_m2": 0.06, "asymmetry": 0.0, "isotope": "49Ti", "quadrupole_coupling_size_MHz": 0.33, "highest_NQR_line_MHz": 0.071}, "Ti2": {"Vzz_1e21_V_per_m2": -0.74, "asymmetry": 0.0, "isotope": "49Ti", "quadrupole_coupling_size_MHz": 4.44, "highest_NQR_line_MHz": 0.951}, "Ti3": {"Vzz_1e21_V_per_m2": 0.99, "asymmetry": 0.0, "isotope": "49Ti", "quadrupole_coupling_size_MHz": 5.91, "highest_NQR_line_MHz": 1.27}, "Mn1": {"Vzz_1e21_V_per_m2": -0.73, "asymmetry": 0.0, "Vzz_axis": "along c (towards a neighbouring Mn)", "isotope": "55Mn", "quadrupole_coupling_size_MHz": 5.79, "highest_NQR_line_MHz": 1.74}, "Mn2": {"Vzz_1e21_V_per_m2": 2.09, "asymmetry": 0.0, "Vzz_axis": "along c", "isotope": "55Mn", "quadrupole_coupling_size_MHz": 16.6, "highest_NQR_line_MHz": 4.99}, "Sn": {"Vzz_1e21_V_per_m2": -7.9, "asymmetry": 0.0}}}, "structure": {"cell": {"a": 3.189, "c": 15.46}, "sites": [["Ti", "1a", 0, 0, 0], ["Ti", "2g", 0, 0, 0.1973], ["Ti", "2g", 0, 0, 0.3812], ["Mn", "2h", 0.5, 0.5, 0.0972], ["Mn", "2h", 0.5, 0.5, 0.294], ["Sn", "1d", 0.5, 0.5, 0.5]], "relaxed_in": "r²SCAN", "starting_structure": "a calculated one from the Alexandria database"}, "ground_state": {"method": "r²SCAN", "program": "dft", "energy_above_hull_meV_per_atom": 84, "magnetic_order": "antiferromagnetic", "kind_of_order_is_decided_in_this_method": false}, "notes_on_the_results": {"notes": ["By Löwdin's projections, Mn1's d orbitals hold 5.78 electrons, and dxy + dx²−y² − (dxz + dyz)/2 − dz² is 0.00, with z along the axis of Vzz; Mn2's d orbitals hold 5.87 electrons, and dxy + dx²−y² − (dxz + dyz)/2 − dz² is +0.01, with z along the axis of Vzz. These counts move charge from anions to cations, so they compare only between sites with like neighbours, and to about 0.03 electron. A positive imbalance makes Vzz more positive, but uneven p orbitals, which aren't counted, often outweigh it.", "At Ti1, Ti2, Ti3 and Sn, a coarser mesh of k-points may change the gradient by up to a quarter, or by 0.04 × 10²¹ V/m² where it is small.", "The remaining notes are on the crystal's structure and ground state.", "The magnetic order is undecided, since the lowest states are too close to rank with confidence."]}, "run_times": {"this_property": ["r²SCAN single point with electric field gradients, 2 runs (20 atoms, spin-polarised): 51 s (288 k-points) and 72 s (784 k-points) on 16 vCPUs (AMD EPYC).", "r²SCAN single point (20 atoms, 288 k-points, spin-polarised): 68 s on 16 vCPUs (AMD EPYC).", "Together these used 51 vCPU-minutes."]}}